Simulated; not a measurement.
{"formula": "BaPdS2", "space_group": "Cmcm", "property": "point defect", "of": {"defect": "Pd on Ba's site"}, "method": {"name": "HSE06 supercell at one k-point, with the atoms held where r²SCAN+rVV10 left them after a search in PBEsol, and corrected for its size", "program": "VASP 6.6.1, with our DFT code for the band gap and the permittivities, and pydefect 0.10.1 for the correction", "known_error": "This sort of defect wasn't checked systematically, but donors' levels deeper than 0.1 eV were 0.3 eV from measured ones on average, and anion vacancies' 0.5 eV."}, "notes": ["Where Pd has a partly filled d or f shell, its levels are less sure, since its structures and spins come from semilocal functionals, and a hybrid too can misplace such a shell.", "Each charge's spin was chosen at a k-point that splits degenerate levels, and in PBEsol unless another came close there, so a higher one may be the true one. An electron that might trap itself beside it wasn't sought. Only the nearest neighbours are listed, so longer bonds may be left out."], "caution": "Some of these results are doubtful; see the notes after them.", "structure": {"cell": {"a": 6.782, "b": 10.663, "c": 5.6}, "sites": [["Ba", "4c", 0, 0.3496, 0.25], ["Pd", "4a", 0, 0, 0], ["S", "8g", 0.2374, 0.0965, 0.25]], "relaxed_in": "r²SCAN+rVV10", "starting_structure": "a calculated one from the Materials Project"}, "values": {"host_band_gap_eV": 1.19, "stable_charges": [0], "transition_levels": []}, "ground_state": {"method": "r²SCAN+rVV10", "program": "our DFT code", "energy_above_hull_meV_per_atom": 15, "magnetic_order": "none"}, "notes_on_the_results": {"notes": ["Charges from +2 to −2 were calculated, in a supercell of 48 atoms whose images lie 10.7 Å apart. There, at one mean-value k-point, away from Γ, VASP relaxed 16 defect structures with PBEsol, and then, with r²SCAN+rVV10, the best at each charge that the defect held. A relaxation stops, often at its first step in the second functional, once it is predicted to gain under 4 meV more in the first or 8 meV in the second, and that gain is counted. One that runs out of steps may have up to 50 meV left. The size correction (after Kumagai and Oba) uses a static permittivity of 10 to 27 by axis, from our DFT code's perturbation theory with r²SCAN. That functional gives this crystal a direct gap of only 0.32 eV, so the permittivity is a rough one, from a coarse k-mesh that avoids the points of high symmetry.", "VASP then ran HSE06 on three of the defect's structures and on the perfect cell, with the atoms held. Those are the states that were stable in r²SCAN or might become so, with any other spin that lay lowest in PBEsol but that neither of the two could hold, and the hybrid hasn't tested any other charge. The valence-band top is the perfect cell's highest level, moved by r²SCAN's step from its k-point to the true top, and the gap of 1.2 eV is HSE06's by our DFT code.", "The defect is neutral at every Fermi level, with no level found in the gap. No positive state was found to be stable in the gap. No negative state was found to be stable in the gap (though the crossing (0/−1) lies only 0.11 eV inside the conduction band).", "Counting from the valence-band top, the study from r²SCAN+rVV10's energies, in the same gap, has (0/−2) at 1.19 eV.", "At a charge of 0, it has 7 S at 2.40 to 3.57 Å, where Ba had 8 S at 3.14 to 3.37 Å (of which 1 S is now 3.57 Å away), and 4 S atoms have moved 0.8 Å towards the defect's site.", "The remaining notes are on the crystal's structure and ground state.", "In r²SCAN+rVV10, a gap as narrow as this crystal's is often half the real one, or less."]}, "run_times": {"this_property": ["Our DFT code, r²SCAN single point, 2 runs (8 atoms): 9 s (48 k-points) and 11 s (192 k-points) on 4 vCPUs (AMD EPYC).", "Our DFT code, r²SCAN single point with band energies, 3 runs (8 atoms): from 6 s (105 k-points, bands at 4 k-points) to 20 s (120 k-points, bands at 108 k-points) on 4 vCPUs (AMD EPYC), summing to 37 s.", "Our DFT code, HSE06 single point with band energies (8 atoms, 105 k-points, bands at 1 k-point): 78 s on 16 vCPUs (AMD EPYC).", "Our DFT code, r²SCAN DFPT permittivity and Born charges with their ground state (8 atoms, 48 k-points): 3.3 min on 4 vCPUs (AMD EPYC).", "Our DFT code, r²SCAN DFPT Γ-point phonons with their ground state (8 atoms, 48 k-points): 5.0 min on 16 vCPUs (AMD EPYC).", "pydefect, finite-size charge corrections, 17 runs: 2 to 3 s each on 4 vCPUs, summing to 38 s.", "Its runs, timed or not, include those on the perfect crystal, and the semilocal search for the defect's structures."]}}